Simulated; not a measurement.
{"formula": "YSc4In15", "space_group": "P4/mmm", "property": "electric field gradients and quadrupole couplings", "method": {"name": "r²SCAN", "program": "dft", "known_error": "In our tests on 74 crystals, 83 quadrupole couplings of various elements lay typically 10% from the measured ones, and within 25% four times in five, though small ones can be far off."}, "notes": ["The gradients are for atoms at rest. Vzz is the tensor's principal value of largest size. A coupling is the size of eQVzz/h, for the isotope's tabulated quadrupole moment Q (Stone, IAEA, INDC(NDS)-0833, 2021). A site's number counts its element's sites in the structure's order.", "Spin–orbit coupling is left out, which can move the gradients at and beside In. In our tests it moved some heavy elements' by next to nothing, and Bi's in Bi₂Se₃ by over half."], "caution": "Some of these results are doubtful; see the notes after them.", "values": {"sites": {"Y": {"Vzz_1e21_V_per_m2": 1.4, "asymmetry": 0.0}, "Sc1": {"Vzz_1e21_V_per_m2": -0.23, "asymmetry": 0.0, "isotope": "45Sc", "quadrupole_coupling_size_MHz": 1.23, "highest_NQR_line_MHz": 0.263}, "Sc2": {"Vzz_1e21_V_per_m2": -0.17, "asymmetry": 0.0, "isotope": "45Sc", "quadrupole_coupling_size_MHz": 0.881, "highest_NQR_line_MHz": 0.189}, "In1": {"Vzz_1e21_V_per_m2": 13.0, "asymmetry": 0.0, "Vzz_axis": "along c", "isotope": "115In", "quadrupole_coupling_size_MHz": 242, "highest_NQR_line_MHz": 40.4}, "In2": {"Vzz_1e21_V_per_m2": 10.7, "asymmetry": 0.02, "Vzz_axis": "at right angles to c", "isotope": "115In", "quadrupole_coupling_size_MHz": 199, "highest_NQR_line_MHz": 33.2}, "In3": {"Vzz_1e21_V_per_m2": 10.1, "asymmetry": 0.0, "Vzz_axis": "along c", "isotope": "115In", "quadrupole_coupling_size_MHz": 188, "highest_NQR_line_MHz": 31.3}, "In4": {"Vzz_1e21_V_per_m2": 10.1, "asymmetry": 0.0, "Vzz_axis": "along c", "isotope": "115In", "quadrupole_coupling_size_MHz": 189, "highest_NQR_line_MHz": 31.4}, "In5": {"Vzz_1e21_V_per_m2": 11.0, "asymmetry": 0.02, "Vzz_axis": "at right angles to c", "isotope": "115In", "quadrupole_coupling_size_MHz": 205, "highest_NQR_line_MHz": 34.1}, "In6": {"Vzz_1e21_V_per_m2": 10.9, "asymmetry": 0.03, "Vzz_axis": "at right angles to c", "isotope": "115In", "quadrupole_coupling_size_MHz": 204, "highest_NQR_line_MHz": 34.0}}}, "structure": {"cell": {"a": 4.523, "c": 22.531}, "sites": [["Y", "1a", 0, 0, 0], ["Sc", "2g", 0, 0, 0.2036], ["Sc", "2g", 0, 0, 0.401], ["In", "1c", 0.5, 0.5, 0], ["In", "2e", 0, 0.5, 0.5], ["In", "2h", 0.5, 0.5, 0.2029], ["In", "2h", 0.5, 0.5, 0.4012], ["In", "4i", 0, 0.5, 0.1048], ["In", "4i", 0, 0.5, 0.3022]], "relaxed_in": "r²SCAN", "starting_structure": "a guess, made by putting other elements into another crystal's structure, and relaxing or resizing it with learned potentials"}, "ground_state": {"method": "r²SCAN", "program": "dft", "energy_above_hull_meV_per_atom": 1, "magnetic_order": "none"}, "notes_on_the_results": {"notes": ["By Löwdin's projections, In1's p orbital along the axis of Vzz holds 0.55 electrons, and the two across it 0.73 each on average; In5's p orbital along the axis of Vzz holds 0.58 electrons, and the two across it 0.75 each on average; In6's p orbital along the axis of Vzz holds 0.59 electrons, and the two across it 0.77 each on average. These counts move charge from anions to cations, so they compare only between sites with like neighbours, and to about 0.03 electron. In our tests an imbalance of under 0.2 electron followed the gradient poorly.", "At Y, Sc1 and Sc2, a coarser mesh of k-points may change the gradient by up to a quarter, or by 0.04 × 10²¹ V/m² where it is small."]}, "run_times": {"this_property": ["r²SCAN single point with electric field gradients, 2 runs (20 atoms): 10 s (256 k-points) and 30 s (392 k-points) on 16 vCPUs (AMD EPYC).", "r²SCAN single point (20 atoms, 484 k-points): 28 s on 16 vCPUs (AMD EPYC).", "Together these used 18 vCPU-minutes."]}}